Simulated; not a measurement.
{"formula": "SrCaAsCl", "space_group": "R3m", "property": "relaxed structure and formation energy", "method": {"name": "r²SCAN+rVV10", "program": "dft"}, "notes": ["A learned potential took the relaxation's first steps, and DFT finished it. No distortion of lower symmetry was looked for, except any that an order of spins or orbitals brings, so the crystal may be unstable against one.", "The hull is built from a list of measured and predicted phases of these elements, in the same method. Most of those were relaxed by a learned potential and then loosely by DFT, which in a few left the potential's cell as it was.", "The formation energy is relative to fcc Sr (ferromagnetic in r²SCAN+rVV10, unlike the real metal; the moments lower that metal by about 8 meV per Sr atom), fcc Ca, grey As and Cl₂ molecules.", "Our list of phases has no other structure of this formula, so none was compared.", "The gap in r²SCAN+rVV10 is typically 20 to 30% too narrow, by our tests."], "values": {"formation_energy_eV_per_atom": -1.964, "energy_above_hull_meV_per_atom": 35, "cohesive_energy_eV_per_atom": 4.1, "band_gap_eV": 1.61, "gap_is_direct": false, "least_direct_gap_eV": 1.78, "density_g_per_cm3": 3.48, "volume_Å3_per_atom": 28.41, "magnetic_order": "none", "dimensions_of_bonding": 3, "is_polar": true, "nearest_neighbours_Å": {"Ca–As": 2.89, "Sr–As": 3.03, "Sr–Cl": 3.16}, "neighbours": {"Sr": "3 As at 3.03 Å and 3 Cl at 3.16 Å [SrAs₃Cl₃ octahedron]", "Ca": "3 As at 2.89 Å and 3 Cl at 3.16 Å [CaAs₃Cl₃ octahedron, angles 87 to 99°]", "As": "3 Ca at 2.89 Å and 3 Sr at 3.03 Å", "Cl": "3 Sr at 3.16 Å and 3 Ca at 3.16 Å"}, "shortest_distances_of_other_pairs_Å": {"Sr–Ca": 3.97}, "lowest_mixture_of_other_formulas": [{"formula": "Ca2AsCl", "space_group": "I4_1/amd", "share_of_atoms": 0.5, "formation_energy_eV_per_atom": -1.984, "structure_is_from": "our own calculations"}, {"formula": "Sr2AsCl", "space_group": "I4_1/amd", "share_of_atoms": 0.5, "formation_energy_eV_per_atom": -2.015, "structure_is_from": "our own calculations"}], "energy_above_that_mixture_meV_per_atom": 35}, "structure": {"cell": {"a": 4.375, "c": 20.563}, "sites": [["Sr", "3a", 0, 0, 0], ["Ca", "3a", 0, 0, 0.4821], ["As", "3a", 0, 0, 0.7476], ["Cl", "3a", 0, 0, 0.2411]], "relaxed_in": "r²SCAN+rVV10", "before_relaxation": {"source": "a calculated one from the Open Quantum Materials Database", "space_group": "R3m", "cell": {"a": 4.399, "c": 20.952}, "sites": [["Sr", "3a", 0, 0, 0], ["Ca", "3a", 0, 0, 0.4806], ["As", "3a", 0, 0, 0.7471], ["Cl", "3a", 0, 0, 0.2406]]}}, "notes_on_the_results": {"notes": ["Through its 3 As and 3 Cl, Sr shares edges with 6 Sr and 6 Ca, and corners with 6 Ca. Through its 3 As and 3 Cl, Ca shares edges with 6 Sr and 6 Ca, and corners with 6 Sr.", "No moments survive from a start with parallel spins.", "The band gap is indirect, from Γ to the zone-boundary point k = (0, 0.5, 1). The least direct gap lies at Γ. Here k is in the reciprocal axes of the conventional cell."], "on_the_method": {"known_error": "On compounds with a large volume per atom in our tests, it missed measured formation enthalpies by 0.06 eV per atom and volumes by 1.7% on average. Its competing phases and elements may have used any of our builds. Put on one zero, their energies agreed within 0.13 meV per atom in nine of ten, but about one magnetic run in fifty ended in another state."}}, "run_times": {"relaxation_and_ground_state": ["The learned potential PET-MAD, first guess at the structure, which DFT may not use (4 atoms): 7 s on 4 vCPUs (AMD EPYC).", "r²SCAN+rVV10 single point, 2 runs (4 atoms): 11 s (392 k-points) and 15 s (108 k-points, spin-polarised) on 4 vCPUs.", "r²SCAN+rVV10 relaxation (4 atoms, 108 k-points, 6 steps): 16 s on 4 vCPUs (Intel Xeon).", "r²SCAN+rVV10 single point with band energies, 2 runs (4 atoms, 108 k-points): 10 s (bands at 8 k-points) and 13 s (bands at 68 k-points) on 4 vCPUs.", "Together these used 4.8 vCPU-minutes."]}}